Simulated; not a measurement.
{"kind": "a ferroelectric domain wall's energy and its barrier to moving", "material": "Zr₀.₇₅Hf₀.₂₅O₂ (ordered, with one Hf in each 12-atom cell)", "phase": "the polar orthorhombic phase (Pca2₁), with its long axis a, its polar and spacer layers of oxygen stacked along b, and its polar axis c. Its non-polar parent is taken as the cubic fluorite", "condition": "on its own relaxed lattice", "wall": "180° wall on (010), with the tetragonal pattern reversed and the polar layers shifted by half a cell", "domains": "B is A under the operation (−a,−b,−c) about a cation's site of the cubic fluorite. The tetragonal pattern is the oxygen columns' alternating shift along a.", "route": "As the wall moves, each oxygen stays within its own tetrahedron of cations.", "method": "Plane-wave PAW DFT at 0 K, with no applied field and no zero-point energy, in our DFT code, whose builds are named with the runs below. The main method is r²SCAN+rVV10, on whose forces the structures were relaxed. The periodic cell has 132 sites and two walls, and is 56 Å long. Its first two vectors are the single domain's, and its third was free. The two domains were joined at a plane and relaxed. After a first, narrower search, the learned potential PET-MAD relaxed 180 shaken or shifted copies of one wall, in 2 rounds that each began from the lowest form so far. DFT relaxed 3 forms, that of the first search included, each with the second wall made an image of the first, and the wall's energy is half of the cell's excess. A form was barred if it changed the middle of a domain, moved the wall, left over 11.5 Å with no polar row, had a monoclinic layer or reversed the polarisation more than once. The step is a climbing elastic band of 19 images, on which one wall moves by 5.05 Å to its next like place, everywhere at once. PET-MAD relaxed 12 starting paths, and DFT 2 of them, with steps that the potential proposed. For those starts and steps, a rough term for long-range electric fields was added to the potential. r²SCAN and PBEsol each relaxed the main method's form again, on its own relaxed crystal's lattice, and its band too if that form lasted. The values in LDA and HSE06 are single points on the main method's structures, stretched to each one's own lattice, which tend to agree better than separate relaxations would. Our DFT code's energies are on a 4×4×1 k-mesh through Γ, where the relaxations had it shifted, at a cutoff of 540 eV (510 in HSE06). Its search for lower electronic states was on for each of those points, which were closed shells, without spin. A real wall moves far more easily, by small nuclei and with the help of heat.", "numerical_checks": "In a few early wurtzites and PbTiO₃, VASP's wall energies and barriers on the same structures lay within 3% of these. In 19 walls a search three times as wide changed no energy by over 0.1%, and lowered no barrier by over 3.4 mJ/m² (7%). In short cells of 17 wurtzites and PbTiO₃ the RPA's wall energies lay 3 to 14% over r²SCAN's, and its barriers within 9%. In AgI, CuI and CuBr its energies were 25 to 290% higher, and its barriers up to 41%. In nine fluorites its energies lay within 3%, but for the Pbca wall's, which were about 10 mJ/m² (35 to 71%) lower, and its barriers were up to 54% higher. In longer cells GaN's values moved by under 1%, and the energy and barrier of PbTiO₃'s 90° wall by 1.5 and 11%.", "series": ["Domain walls in Zr₀.₇₅Hf₀.₂₅O₂ (ordered, with one Hf in each 12-atom cell), on its own relaxed lattice, changing the wall", "The 180° wall on (010), with the tetragonal pattern reversed and the polar layers shifted by half a cell, moving so that each oxygen stays within its own tetrahedron of cations, in crystals of the fluorite family on their own lattices, changing the crystal"], "lab_check": "No measured wall energy, barrier or binding energy was found for HfO₂ or ZrO₂, so these values are unchecked. Of the first twelve 180° walls calculated in Hf₀.₅Zr₀.₅O₂, the main method's lowest is the one that is locally Pbca, which is the one that has been imaged (PMC8814215). That is a weak test, since earlier calculations agree. A preprint's line scans find more La at two of HfO₂'s walls than in the domains (arXiv:2603.15041), and our mark, set beforehand, was that La paired with a vacancy binds by over 0.05 eV at more than half of the walls. It does so at four of the six that were calculated, one of them by only 0.07 eV, and the other two give no binding, since the vacancy hops. That too is weak, as it tests only a sign, and our rule for telling a hop was settled after those runs.", "doubts": ["In r²SCAN: The cell's two walls aren't alike, so the energy rests on their mean, while the step is one's.", "A step of this wall has several routes, often within about a tenth of each other, which the methods rank differently. All follow the main method's here, so another's own barrier can be lower, the LDA's perhaps by a third.", "Some of these results are doubtful; see the notes after them."], "barrier_to_one_step_mJ_per_m2": {"r²SCAN+rVV10": 435.0, "PBEsol": 421.1, "LDA": 478.6, "HSE06": 397.5}, "frame": "The wall lies in the xy plane, with the domain A above it and B below, and a step moves it upwards, so that B grows. From the non-polar parent, A's cations are shifted against its anions towards +x, and B's towards −x, and at a 90° wall both towards +z as well. A row is a line of atoms along x.", "in_r²SCAN+rVV10": {"single_domain": {"lattice_Å": {"a": 5.261, "b": 5.05, "c": 5.073}, "change_of_polarisation_as_the_wall_passes_by_Berry_phases_µC_per_cm2": 107.8}, "expansion_across_the_wall_pm": 4, "offset_of_A's_cation_lattice_from_B's_along_x_and_y_pm": [-16, 5], "form": "The wall has split in two. The polarisation reverses across one spacer layer, as in the antipolar phase (Pbca), and the extra layer lies within one domain, between polar layers of the same sign.", "rows_across_the_wall": {"columns": "element, height above the wall (Å), shift along x (Å) from the middle of its four cations in the cubic parent", "rows": ["O -8.9 0.585", "O -8.9 0.568", "O -6.4 0.006", "O -6.4 0.001", "O -3.8 0.613", "O -3.8 0.606", "O -1.3 0.018", "O -1.3 -0.014", "O 1.2 -0.591", "O 1.2 -0.533", "O 3.7 -0.001", "O 3.7 -0.050", "O 6.3 -0.263", "O 6.3 -0.033", "O 8.8 -0.423", "O 8.8 -0.490"]}, "bonds_and_charges": {"about": "An ion's neighbours are the counter-ions within 1.27 times the mean of its three shortest bonds.", "in_a_domain": {"Zr": {"ions_by_number_of_neighbours": {"7": 3}, "shortest_mean_longest_bond_Å": [2.033, 2.16, 2.259], "least_and_most_Bader_charge": [2.69, 2.69]}, "O": {"least_and_most_Bader_charge": [-1.36, -1.34]}, "Hf": {"ions_by_number_of_neighbours": {"7": 1}, "shortest_mean_longest_bond_Å": [2.031, 2.144, 2.233], "least_and_most_Bader_charge": [2.73, 2.73]}}, "within_2.9_Å_of_the_wall": {"Zr": {"ions_by_number_of_neighbours": {"7": 5}, "shortest_mean_longest_bond_Å": [2.023, 2.161, 2.307], "least_and_most_Bader_charge": [2.69, 2.69]}, "O": {"least_and_most_Bader_charge": [-1.36, -1.33]}, "Hf": {"ions_by_number_of_neighbours": {"7": 1}, "shortest_mean_longest_bond_Å": [2.019, 2.141, 2.216], "least_and_most_Bader_charge": [2.73, 2.73]}}, "the_same_at_the_top_of_the_step": {"O": {"least_and_most_Bader_charge": [-1.37, -1.32]}, "Hf": {"ions_by_number_of_neighbours": {"7": 1}, "shortest_mean_longest_bond_Å": [2.054, 2.144, 2.29], "least_and_most_Bader_charge": [2.73, 2.73]}, "Zr": {"ions_by_number_of_neighbours": {"6": 1, "7": 2}, "shortest_mean_longest_bond_Å": [2.022, 2.164, 2.608], "least_and_most_Bader_charge": [2.68, 2.71]}}}, "step": {"wall's_area_in_the_cell_Å2": 26.7, "images'_energies_meV": [0, 81, 153, 284, 155, 276, 456, 596, 725, 663, 637, 642, 693, 525, 401, 242, 162, 153, 138, 42, -3], "share_of_the_step's_dipole_by_formal_charges": [0.0, 0.0, -0.08, -0.03, 0.09, 0.06, 0.13, 0.2, 0.3, 0.47, 0.52, 0.6, 0.73, 0.84, 0.9, 0.92, 0.9, 0.93, 0.98, 1.03, 1.0], "furthest_move": "O, by 1.78 Å", "order": "The cell's 2 moving rows go partly out of step."}}, "in_r²SCAN": {"lattice_Å": {"a": 5.276, "b": 5.061, "c": 5.087}, "change_of_polarisation_as_the_wall_passes_by_Berry_phases_µC_per_cm2": 103.6}, "in_PBEsol": {"lattice_Å": {"a": 5.249, "b": 5.042, "c": 5.063}, "change_of_polarisation_as_the_wall_passes_by_Berry_phases_µC_per_cm2": 108.9}, "band_edges": {"about": "On the k-mesh, with the potentials lined up in the middles of the domains.", "r²SCAN+rVV10": {"gap_of_a_single_domain_eV": 4.477, "gap_of_the_cell_with_walls_eV": 4.067, "shifts_of_its_valence_and_conduction_edges_eV": [0.27, -0.14]}, "HSE06": {"gap_of_a_single_domain_eV": 5.596, "gap_of_the_cell_with_walls_eV": 5.173, "shifts_of_its_valence_and_conduction_edges_eV": [0.29, -0.13]}}, "structure_in_r²SCAN+rVV10": {"about": "The atoms within 5.5 Å of the plane where the domains were joined, in Å.", "cell": [[5.073, 0.0, 0.0], [0.0, 5.261, 0.0], [-0.048, 0.064, 55.633]], "atoms": ["Hf 0.096 -0.257 -5.236", "Zr 2.629 2.714 -5.229", "O 1.968 1.885 -3.485", "O 4.497 0.595 -3.512", "O 1.949 4.509 -4.262", "O 4.503 3.237 -4.262", "Zr 0.072 2.370 -2.531", "Zr 2.610 0.086 -2.530", "O 1.339 1.170 -1.145", "O 3.884 1.276 -1.139", "O 1.308 3.924 -1.572", "O 3.851 3.804 -1.572", "Hf 0.041 -0.254 -0.205", "Zr 2.578 2.713 -0.199", "O 0.683 0.620 1.498", "O 3.215 1.860 1.522", "O 0.731 3.265 0.801", "O 3.283 4.483 0.801", "Zr -0.035 2.417 2.490", "Zr 2.502 0.052 2.491", "O 1.260 1.415 3.814", "O 3.800 1.046 3.836", "O 1.210 4.027 3.570", "O 3.753 3.708 3.578", "Hf 0.034 -0.141 4.915", "Zr 2.552 2.614 4.938"]}, "notes_on_the_results": {"doubts": ["In r²SCAN+rVV10: The cell's two walls aren't alike, so the energy rests on their mean, while the step is one's.", "In PBEsol: The cell's two walls aren't alike, so the energy rests on their mean, while the step is one's.", "In r²SCAN: The band didn't converge, so no barrier that rests on it is given."]}, "run_times": ["r²SCAN+rVV10 relaxation of the unit cell in our DFT code, with starts or steps proposed by the learned potential PET-MAD, and its Berry phases (12 atoms): 59 s on 8 vCPUs (AMD EPYC).", "r²SCAN+rVV10 relaxations and elastic bands of a clean wall in our DFT code, with starts or steps proposed by the learned potential PET-MAD and a rough term for long-range fields (132 atoms): 10,300 s on 16 vCPUs (AMD EPYC).", "search for a wall's forms by the learned potential PET-MAD, with a rough term for long-range fields, 2 runs (132 atoms): 473 to 613 s each on 16 vCPUs (Intel Xeon).", "r²SCAN+rVV10 relaxation of a clean wall in our DFT code, with starts or steps proposed by the learned potential PET-MAD, 4 runs (132 atoms): 294 to 418 s each on 16 vCPUs (AMD EPYC, Intel Xeon).", "search for a wall's paths by the learned potential PET-MAD, with a rough term for long-range fields (132 atoms): 1,096 s on 16 vCPUs (AMD EPYC).", "r²SCAN+rVV10 elastic band of a clean wall in our DFT code, with starts or steps proposed by the learned potential PET-MAD and a rough term for long-range fields, 6 runs (132 atoms): 2,745 to 9,748 s each on 16 vCPUs (Intel Xeon, Intel Xeon 6975P-C).", "r²SCAN+rVV10 single points in our DFT code, with a search for lower electronic states (132 atoms): 1,522 s on 16 vCPUs (AMD EPYC 9755).", "LDA relaxation of the unit cell in our DFT code, with starts or steps proposed by the learned potential PET-MAD, and its Berry phases (12 atoms): 176 s on 8 vCPUs (Intel Xeon).", "LDA single points in our DFT code, with a search for lower electronic states (132 atoms): 418 s on 16 vCPUs (AMD EPYC 9755).", "HSE06 relaxation of the unit cell in our DFT code, with starts or steps proposed by the learned potential PET-MAD (12 atoms): 83 s on 8 vCPUs (Intel Xeon).", "HSE06 single points in our DFT code, with a search for lower electronic states (132 atoms): 123 s on one H100.", "r²SCAN relaxation of the unit cell in our DFT code, with starts or steps proposed by the learned potential PET-MAD, and its Berry phases (12 atoms): 52 s on 8 vCPUs (AMD EPYC).", "r²SCAN relaxations and elastic bands of a clean wall in our DFT code, with starts or steps proposed by the learned potential PET-MAD and a rough term for long-range fields, 2 runs (132 atoms): 14,603 to 17,063 s each on 16 vCPUs (AMD EPYC).", "r²SCAN relaxation of a clean wall in our DFT code, with starts or steps proposed by the learned potential PET-MAD, 2 runs (132 atoms): 149 to 409 s each on 16 vCPUs (AMD EPYC, Intel Xeon).", "r²SCAN elastic band of a clean wall in our DFT code, with starts or steps proposed by the learned potential PET-MAD and a rough term for long-range fields, 4 runs (132 atoms): 2,566 to 5,901 s each on 16 vCPUs (AMD EPYC 9755, Intel Xeon).", "r²SCAN single points in our DFT code, with a search for lower electronic states (132 atoms): 1,239 s on 16 vCPUs (Intel Xeon).", "PBEsol relaxation of the unit cell in our DFT code, with starts or steps proposed by the learned potential PET-MAD, and its Berry phases (12 atoms): 159 s on 8 vCPUs (Intel Xeon).", "PBEsol relaxations and elastic bands of a clean wall in our DFT code, with starts or steps proposed by the learned potential PET-MAD and a rough term for long-range fields (132 atoms): 6,663 s on 16 vCPUs (AMD EPYC).", "PBEsol relaxation of a clean wall in our DFT code, with starts or steps proposed by the learned potential PET-MAD, 2 runs (132 atoms): 220 to 343 s each on 16 vCPUs (Intel Xeon).", "PBEsol elastic band of a clean wall in our DFT code, with starts or steps proposed by the learned potential PET-MAD and a rough term for long-range fields, 2 runs (132 atoms): 1,998 to 5,878 s each on 16 vCPUs (AMD EPYC 9755, Intel Xeon 6975P-C).", "PBEsol single points in our DFT code, with a search for lower electronic states (132 atoms): 227 s on 16 vCPUs (Intel Xeon 6975P-C)."]}